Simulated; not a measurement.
{"title": "Diffusion of Ru through Hf, by vacancies", "series": ["Guests in Hf, on the host's site", "Ru in elemental metals, on the host's site"], "method": "Plane-wave PAW DFT in our DFT code, in a neutral periodic cell of the ideal crystal, of fixed size, at 0 K, with no zero-point energy or spin–orbit coupling. The learned potential PET-MAD-S 1.6 proposed starting structures, and gives none of the values. r²SCAN relaxed them with quicker settings: a 2×2×2 k-mesh, a smearing of 0.2 eV, coarser grids, larger cores for a host's late metals, and plane waves that fade out around 390 eV. r²SCAN's energies are single points at those structures, on a 5×5×5 mesh (interpolated from a coarser one) with that cutoff at 450 eV and a search for lower electronic and magnetic states, and are extrapolated from a smearing of 0.1 eV to none. PBEsol, RPBE and optB86b-vdW gave single points on the coarse mesh, with spin only where r²SCAN has moments and with those structures stretched to each one's own lattice, and take r²SCAN's correction for the mesh.", "search": "The potential found 11 forms and tried 56 paths between them. r²SCAN then made 18 relaxations, screened the saddles that could matter by single points, and made 10 climbing-image elastic bands, from bent starts. No saddle's vibrations were calculated. The search allows one vacancy, within 5.7 Å of the guest, and at most one host atom on a wrong site, so it leaves out clusters of vacancies. This is diffusion through the perfect lattice, while in a real film grain boundaries are often much faster.", "definitions": "The migration barrier is the highest saddle of the lowest path found on which the guest can travel without end, over the defect's lowest form. The pair has to travel as a whole, so the vacancy must also get round the guest, or leave it and come back. A binding energy is positive where the two attract. The activation energies are the highest saddle over the lone guest on its site, with and without the cost of making the vacancy, and hold at low temperature while few guests are paired. But where a vacancy costs less than the binding energy, most guests on these sites are paired in equilibrium, so the one with equilibrium vacancies counts from the pair, and equals the migration barrier. Clusters aren't allowed for. A guest that prefers another sort of site has to pay that difference too. A removed host atom joins the host. A relaxation volume is by how much the defect would swell the crystal at a fixed shape (which the bulk modulus also assumes), and directions are on the conventional cell's three axes.", "known_errors": "Against measurements, the main method's activation energies were 7% off on average (0.23 eV, and at worst 32% too low, for Pt in Pt) for self-diffusion in 9 metals, and 6% off on average (0.22 eV, and at worst 17% too high, for Al in Zr) for 14 solutes in Ni, W, Ti and Zr. Differences between guests in one host were off by 0.28 eV, which is 74% of their mean size, and 10 of the 11 over 0.3 eV had the right sign. That misses our mark for the differences. The barrier wasn't checked apart from the other terms. In tests, a final mesh 1.6 times as dense moved 9 barriers by 0.01 eV on average (0.4% of their size, and 0.03 eV at most), and 21 vacancies' formation energies by 0.03 eV on average (1.4% of their size, and 0.13 eV at most). Cells of twice the size moved 14 barriers by 0.09 eV on average (3.0% of their size, and 0.39 eV at most), and 12 vacancies' formation energies by 0.07 eV on average (2.3% of their size, and 0.29 eV at most). VASP in our DFT code's place moved 7 barriers by 0.01 eV on average (0.3% of their size, and 0.02 eV at most), and 4 vacancies' formation energies by 0.01 eV on average (0.3% of their size, and 0.02 eV at most). The search can miss a lower path or form. Of 53 routes that a test searched again, twice as hard and with other potentials, 4 ended with a saddle or a resting form over 0.1 eV lower, and 2 with one that much higher, by up to 23% of the barrier. Binding energies are less sure in proportion. The denser mesh moved 7 of them by 0.03 eV on average (9% of their size, and 0.06 eV at most), and the larger cells moved 10 by 0.04 eV (10%, and 0.14 eV at most).", "host": {"name": "Hf", "structure": "hexagonal close-packed", "space_group": "P6_3/mmc (194)", "r²SCAN lattice constants, Å": [3.199, 3.199, 5.047], "r²SCAN bulk modulus, GPa": 110, "supercell": "96 sites, at least 12.79 Å from their images"}, "values": {"migration barrier, eV": {"r²SCAN": 0.86, "PBEsol": 0.84, "RPBE": 0.73, "optB86b-vdW": 0.81}, "vacancy's formation energy, eV": {"r²SCAN": 2.52, "PBEsol": 2.35, "RPBE": 2.24, "optB86b-vdW": 2.32}, "activation energy with equilibrium vacancies, eV": {"r²SCAN": 3.21, "PBEsol": 3.04, "RPBE": 2.85, "optB86b-vdW": 2.98}, "binding energy of the lowest pair, eV": {"r²SCAN": 0.17, "PBEsol": 0.15, "RPBE": 0.13, "optB86b-vdW": 0.14}, "activation energy at a fixed concentration of vacancies, eV": {"r²SCAN": 0.69, "PBEsol": 0.69, "RPBE": 0.61, "optB86b-vdW": 0.66}, "the path's highest hop that moves the guest": {"in which": "the guest moves 3.23 Å", "its top over the lowest pair, eV": {"r²SCAN": 0.86, "PBEsol": 0.84, "RPBE": 0.73, "optB86b-vdW": 0.81}}, "directions": "That barrier is for travel within the (0 0 1) plane or any equivalent. A vacancy that goes further than 5.7 Å from the guest wasn't tried, and might open more directions at that barrier.", "migration barrier in all three dimensions (an upper bound), eV": {"r²SCAN": 0.93, "PBEsol": 0.85, "RPBE": 0.78, "optB86b-vdW": 0.81}, "agreement": "r²SCAN, PBEsol, RPBE and optB86b-vdW put the migration barrier from 0.73 to 0.86 eV, a spread of 15% of r²SCAN's value."}, "rates": {"about": "Each is log₁₀ of a rate in s⁻¹, as ν exp(−E/kT) with that functional's energy. ν is 1.9 THz, the frequency in a sine-shaped well of the limiting hop's r²SCAN height, length and mass. That leaves out the entropy and the number of equivalent hops, which can add two or more decades, and an error of 0.1 eV is 0.75 decades at 400 °C.", "one pair's passages over the highest saddle": {"100 °C": {"r²SCAN": 0.6, "PBEsol": 0.9, "RPBE": 2.4, "optB86b-vdW": 1.4}, "400 °C": {"r²SCAN": 5.8, "PBEsol": 6.0, "RPBE": 6.8, "optB86b-vdW": 6.2}, "800 °C": {"r²SCAN": 8.2, "PBEsol": 8.3, "RPBE": 8.8, "optB86b-vdW": 8.5}}, "one guest atom's, with equilibrium vacancies": {"100 °C": {"r²SCAN": -31.1, "PBEsol": -28.8, "RPBE": -26.2, "optB86b-vdW": -28.0}, "400 °C": {"r²SCAN": -11.8, "PBEsol": -10.5, "RPBE": -9.1, "optB86b-vdW": -10.1}, "800 °C": {"r²SCAN": -2.8, "PBEsol": -2.0, "RPBE": -1.1, "optB86b-vdW": -1.7}}}, "the lowest form, in r²SCAN": {"form": "The guest is on a site of Hf, 0.66 Å from its centre. Empty site: Hf (3.5 Å from the guest).", "guest's nearest atoms' distances, Å": {"Hf": [2.68, 2.68, 2.83, 2.83, 2.94, 2.94, 3.34, 3.34]}, "guest's moment, μB": 0.0, "relaxation volume, Å³": -17.9, "atoms around the guest (x y z from it, Å)": "Hf -1.06 2.46 -0.03; Hf -2.66 -0.31 -0.03; Hf 0.72 1.41 2.35; Hf -0.86 -1.33 2.35; Hf 0.60 1.47 -2.48; Hf -0.97 -1.25 -2.47; Hf -1.05 -3.17 -0.05; Hf 2.22 2.49 -0.05; Hf 2.14 -1.23 -2.46"}, "the highest saddle, in r²SCAN": {"on a hop in which": "the guest moves 3.23 Å", "guest's nearest atoms' distances, Å": {"Hf": [2.47, 2.64, 2.82, 2.82]}, "guest's moment, μB": 0.0, "relaxation volume, Å³": -14.9, "atoms around the guest (x y z from it, Å)": "Hf 0.00 2.41 -0.51; Hf 0.00 -1.50 2.17; Hf 1.57 1.22 2.00; Hf -1.57 1.22 2.00; Hf 0.00 -3.22 -0.40; Hf 0.00 -1.45 -2.90; Hf -1.62 1.32 -2.97; Hf 1.61 1.32 -2.97"}, "path": {"about": "Energies here are r²SCAN's with the quicker settings, over form A, which is the lowest with the final ones. These hops can be repeated without end, and each round advances the guest by 2.77 Å along [2 1 0] on average.", "forms": {"A": {"energy, eV": 0.0, "form": "The guest is on a site of Hf, 0.66 Å from its centre. Empty site: Hf (3.5 Å from the guest)."}, "B": {"energy, eV": 0.01, "form": "The guest lies off the sites, 0.76 Å from the nearest. Empty sites: Hf (0.8 Å from the guest), Hf (3.9 Å from the guest)."}, "C": {"energy, eV": 0.11, "form": "The guest is on a site of Hf, 0.62 Å from its centre. Empty site: Hf (3.3 Å from the guest)."}}, "hops": [{"from": "A", "to": "B", "in which": "an atom of Hf moves 2.92 Å", "top, eV": 0.19}, {"from": "B", "to": "C", "in which": "the guest moves 1.21 Å", "top, eV": 0.31}, {"from": "C", "to": "C", "in which": "the guest moves 3.23 Å", "top, eV": 0.87}, {"from": "C", "to": "B", "in which": "the guest moves 1.21 Å", "top, eV": 0.31}, {"from": "B", "to": "A", "in which": "an atom of Hf moves 2.92 Å", "top, eV": 0.19}, {"from": "A", "to": "A", "in which": "an atom of Hf moves 2.85 Å and the guest moves 1.12 Å", "top, eV": 0.43}]}, "run_times": ["r²SCAN relaxation of the perfect supercell, in our DFT code (96 atoms): 105 s on 16 vCPUs (AMD EPYC).", "r²SCAN single points at the full cutoff, on the fine mesh with a search for lower electronic states, and on the coarse mesh, in our DFT code, 7 runs (95 to 96 atoms): 726 to 2,888 s each on 32 vCPUs (AMD EPYC, Intel Xeon).", "single points in PBEsol, RPBE, optB86b-vdW, in our DFT code, 4 runs (95 to 96 atoms): 351 to 2,216 s each on 8 vCPUs (AMD EPYC).", "relaxations of a reference crystal or molecule in each functional, in our DFT code, 4 runs (2 atoms): 6 to 24 s each on 8 vCPUs (AMD EPYC).", "a search for forms and paths with the learned potential PET-MAD-S 1.6, which only proposes structures (95 atoms): 729 s on 8 vCPUs (AMD EPYC).", "a stretch of the search for the lowest path, which is many r²SCAN relaxations and elastic bands, in our DFT code, 5 runs (95 atoms): 2,466 to 3,882 s each on 16 vCPUs (AMD EPYC).", "a search for single sites' forms with the learned potential PET-MAD-S 1.6, which only proposes structures, 2 runs (95 to 96 atoms): 109 to 168 s each on 4 vCPUs (AMD EPYC).", "r²SCAN relaxations of one site, in our DFT code, 2 runs (95 to 96 atoms): 364 to 1,005 s each on 8 vCPUs (AMD EPYC)."]}